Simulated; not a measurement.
{"material": "amorphous Si₄₉Al₁₇B₁₇Mg₁₇ oxide", "nominal_atomic_percent": {"Al": 6.39, "B": 6.39, "Mg": 6.39, "O": 62.41, "Si": 18.42}, "how_its_cells_were_made": "The learned potential PET-MAD-S 1.6 cooled 6 melts of about 99 atoms (starting temperature 3900 to 4300 K) at 110 to 120 K/ps, with its pressure corrected to DFT's, to 45% of their starting temperature, and then to 300 K in a few ps. VASP, in r²SCAN+rVV10 without spin, then relaxed each glass's atoms and volume at 0 K. Springs kept the hot anions from pairing. So fast a quench leaves more disorder than a real glass has, and the composition may really crystallise or unmix.", "cell": "Number 4 of 6. One cell's values scatter about the glass's.", "atoms_in_the_cell": {"Al": 6, "B": 6, "Mg": 6, "O": 62, "Si": 19}, "structure": {"method": "A learned potential's quench, last relaxed in r²SCAN+rVV10 by our DFT code.", "cubic_cell_side_angstrom": 10.705, "positions_angstrom": {"Al": [[2.17, 1.94, 6.42], [4.59, 2.19, 1.54], [7.38, 0.54, 5.72], [5.02, 6.45, 8.1], [4.73, 10.38, 5.87], [0.87, 7.42, 8.62]], "B": [[2.77, 10.53, 4.51], [6.53, 8.66, 1.67], [10.61, 7.32, 2.15], [6.15, 0.45, 9.69], [9.89, 8.47, 0.08], [7.46, 7.69, 7.59]], "Mg": [[9.72, 6.01, 4.48], [7.85, 8.48, 4.59], [8.72, 3.02, 6.41], [8.33, 0.48, 0.8], [5.54, 10.37, 3.08], [3.54, 6.29, 10.44]], "O": [[7.57, 3.98, 3.04], [7.41, 4.08, 10.33], [10.57, 5.98, 2.56], [6.74, 7.92, 0.54], [3.55, 6.85, 1.53], [5.56, 8.28, 2.61], [2.17, 4.99, 3.31], [3.31, 2.69, 2.65], [2.02, 8.4, 7.83], [5.67, 1.15, 6.54], [8.66, 0.98, 6.92], [9.93, 4.96, 10.14], [7.11, 9.85, 1.94], [6.3, 9.98, 5.05], [1.55, 1.26, 0.07], [10.28, 10.46, 2.34], [5.84, 3.23, 8.35], [3.03, 9.99, 9.62], [1.49, 4.71, 0.75], [6.38, 7.06, 7.2], [1.97, 9.77, 1.29], [0.23, 3.45, 2.75], [5.76, 5.69, 2.44], [8.45, 1.5, 2.56], [1.02, 3.26, 9.27], [3.96, 10.01, 4.15], [5.02, 0.92, 9.05], [4.94, 3.31, 0.3], [6.9, 1.18, 10.49], [10.36, 7.11, 7.43], [0.19, 8.26, 9.99], [4.23, 6.69, 4.24], [5.15, 5.39, 9.53], [8.63, 10.35, 4.51], [7.51, 2.16, 4.89], [6.46, 9.81, 9.39], [8.85, 9.41, 10.52], [0.51, 1.69, 6.77], [5.88, 1.77, 2.77], [10.51, 0.68, 8.94], [10.32, 1.56, 4.36], [7.97, 6.58, 3.74], [4.33, 9.46, 7.24], [1.65, 5.93, 9.29], [3.45, 2.39, 7.47], [8.9, 3.52, 8.19], [9.64, 2.41, 10.58], [1.76, 2.97, 4.87], [4.17, 5.76, 6.77], [9.9, 7.87, 4.96], [6.27, 5.2, 5.03], [7.89, 7.65, 8.9], [4.03, 0.6, 1.05], [9.7, 7.77, 1.26], [10.46, 9.77, 6.84], [9.95, 4.1, 5.14], [0.81, 8.09, 2.77], [1.58, 10.36, 3.91], [4.08, 4.04, 4.84], [8.19, 8.43, 6.67], [4.15, 7.64, 9.09], [2.93, 0.55, 5.67]], "Si": [[9.44, 0.55, 3.49], [0.15, 3.05, 4.32], [0.81, 4.72, 9.96], [1.03, 9.68, 2.56], [10.19, 0.57, 7.35], [7.43, 8.71, 10.01], [8.88, 3.73, 9.74], [9.87, 8.3, 6.49], [5.86, 3.94, 9.84], [6.91, 5.39, 3.54], [0.97, 4.8, 2.25], [2.94, 3.65, 3.83], [4.97, 1.96, 7.83], [2.71, 0.09, 0.27], [4.67, 5.51, 5.29], [4.64, 6.87, 2.65], [7.27, 2.42, 3.31], [0.36, 1.88, 9.88], [3.39, 8.94, 8.42]]}}, "density": {"method": "The volume that VASP's r²SCAN+rVV10 gave after the learned potential's quench.", "known_error": "It was 4% from the measured density (root mean square) in 45 oxide glasses and dense films.", "g_per_cm3": 2.57}, "thermal_conductivity": {"method": "Calculated by the harmonic theory of Allen and Feldman, in r²SCAN+rVV10 without spin, by our plane-wave PAW DFT code. That relaxed the cell's atoms again at its volume, to 0.003 eV/Å, and found its force constants by perturbation theory, at 500 eV and Γ. They were interpolated to 4×4×4 wavevectors, with the long-ranged forces of the Born charges. A mode's diffusivity sums its couplings to the others by the heat flux, and we gave that sum's delta function a Gaussian's standard deviation of 1.5 meV, which is four spacings of the lower half of the modes. The modes have Bose–Einstein statistics, and the structure is frozen at every temperature. Anharmonicity, the long free paths of sound waves, any electrons' heat and a film's interfaces are left out.", "known_error": "It usually reads low, and it failed its check on films. For about 55 bulk oxide glasses at room temperature, it gave a median 0.8 of the measured value, and 0.65 to 1.1 for eight in ten. About a quarter of those were measured as diffusivities, which we multiplied by our own heat capacities. For 19 oxide and nitride films the median was 0.8 too, but that range was 0.5 to 1.6, and it predicted the changes between one laboratory's films no better than assuming none. In–Zn and In–Ga–Zn oxides read 0.45 to 0.75, and no oxide of Hf or Zr could be checked. Other temperatures are nearly unchecked, and the cold values can be much lower still, as Si₃N₄'s was at 100 K.", "at_300_k_w_per_m_k": 0.918, "along_x_y_and_z_at_300_k_w_per_m_k": [0.954, 0.892, 0.907], "by_temperature_w_per_m_k": {"100 K": 0.444, "150 K": 0.627, "200 K": 0.756, "250 K": 0.848, "300 K": 0.918, "400 K": 1.01, "500 K": 1.07, "600 K": 1.11}}, "dielectric_response": {"method": "Perturbation theory in r²SCAN+rVV10 by our DFT code, on a shifted 2×2×2 mesh, with the ions' part from the harmonic modes at Γ. One soft mode can dominate that part in a cell.", "known_error": "These weren't themselves checked against measurements. In 356 oxide cells both constants were a median 2% above those of a method in VASP, whose static constant erred by about 25% against measured oxides. That one was 1.6 to 1.8 times too high for five of nine films with much La or Zr, and only 0.4 to 0.6 of the four highest measured constants, those of Nb₂O₅, SrTa₂O₆, LaLuO₃ and a bismuth borate.", "electronic_dielectric_constant": 2.43, "static_dielectric_constant": 5.62, "mean_born_charges_e": {"Al": 2.74, "B": 2.12, "Mg": 2.08, "O": -1.64, "Si": 3.16}}, "run_times": ["r²SCAN+rVV10 relaxation, perturbation theory with a field and Allen–Feldman sums in our DFT code (99 atoms): 386 s on 16 vCPUs (AMD EPYC)."]}